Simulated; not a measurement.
{"formula": "HfTa5C5", "space_group": "C2/m", "property": "electric field gradients and quadrupole couplings", "method": {"name": "r²SCAN", "program": "dft", "known_error": "In our tests on 74 crystals, 83 quadrupole couplings of various elements lay typically 10% from the measured ones, and within 25% four times in five, though small ones can be far off."}, "notes": ["The gradients are for atoms at rest. Vzz is the tensor's principal value of largest size. A coupling is the size of eQVzz/h, for the isotope's tabulated quadrupole moment Q (Stone, IAEA, INDC(NDS)-0833, 2021). A site's number counts its element's sites in the structure's order.", "Spin–orbit coupling is left out, which can move the gradients at and beside Hf and Ta. In our tests it moved some heavy elements' by next to nothing, and Bi's in Bi₂Se₃ by over half."], "caution": "Some of these results are doubtful; see the notes after them.", "values": {"sites": {"Hf": {"Vzz_1e21_V_per_m2": 3.51, "asymmetry": 0.9, "Vzz_axis": "towards a neighbouring C", "isotope": "177Hf", "quadrupole_coupling_size_MHz": 286, "highest_NQR_line_MHz": 56.0}, "Ta1": {"Vzz_1e21_V_per_m2": 26.9, "asymmetry": 0.42, "isotope": "181Ta", "quadrupole_coupling_size_MHz": 2064, "highest_NQR_line_MHz": 434}, "Ta2": {"Vzz_1e21_V_per_m2": -11.4, "asymmetry": 0.6, "isotope": "181Ta", "quadrupole_coupling_size_MHz": 871, "highest_NQR_line_MHz": 180}, "Ta3": {"Vzz_1e21_V_per_m2": 12.2, "asymmetry": 0.64, "isotope": "181Ta", "quadrupole_coupling_size_MHz": 935, "highest_NQR_line_MHz": 192}, "C1": {"Vzz_1e21_V_per_m2": -0.28, "asymmetry": 0.88}, "C2": {"Vzz_1e21_V_per_m2": 0.44, "asymmetry": 0.67}, "C3": {"Vzz_1e21_V_per_m2": 0.28, "asymmetry": 0.35}}}, "structure": {"cell": {"a": 9.957, "b": 4.504, "c": 6.282, "beta": 108.58}, "sites": [["Hf", "2a", 0, 0, 0], ["Ta", "2c", 0, 0, 0.5], ["Ta", "4i", 0.3286, 0, 0.6682], ["Ta", "4i", 0.3301, 0, 0.1634], ["C", "2b", 0, 0.5, 0], ["C", "4i", 0.1679, 0, 0.3379], ["C", "4i", 0.1707, 0, 0.8327]], "relaxed_in": "r²SCAN", "starting_structure": "a calculated one from the Alexandria database"}, "ground_state": {"method": "r²SCAN", "program": "dft", "energy_above_hull_meV_per_atom": 32, "magnetic_order": "none"}, "notes_on_the_results": {"notes": ["At Ta1, Ta2, Ta3, C1, C2 and C3, a coarser mesh of k-points may change the gradient by up to a quarter, or by 0.04 × 10²¹ V/m² where it is small.", "Where the asymmetry is near 1, Vzz's sign and axis say little."]}, "run_times": {"this_property": ["r²SCAN single point with electric field gradients, 2 runs (11 atoms): 12 s (672 k-points) and 21 s (1,470 k-points) on 16 vCPUs (AMD EPYC)."]}}